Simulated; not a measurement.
{"formula": "Ag", "space_group": "Fm-3m", "property": "sound speeds, the Debye temperature, and rough estimates of the thermal conductivity", "method": {"name": "Christoffel's equation for sound, starting from the crystal as relaxed in vdW-DF2", "program": "VASP 6.6.1", "run_in": "vdW-DF2", "by_quantity": ["Debye temperature, longitudinal speed of sound, transverse speed of sound: vdW-DF2, from the elastic constants"], "in_general": "The elastic constants, from strained cells in the ground state's own method, give the speeds and the Debye temperature. Cahill's model gives the conductivity of a glass, and Slack's formula a rough one for the crystal, with no scattering calculated and the anharmonicity guessed from Poisson's ratio. In our test on 51 measured crystals, with r²SCAN's elastic constants, Slack's was typically off by a factor of 2.6, either way. The ground state's own program gives the stresses. Our own scripts fit the elastic constants to them, and apply the published formulas."}, "structure": {"cell": {"a": 4.323}, "sites": [["Ag", "4a", 0, 0, 0]], "relaxed_in": "vdW-DF2", "starting_structure": "a measured one from the Crystallography Open Database"}, "values": {"longitudinal_sound_speed_of_a_polycrystal_in_km/s": 3.05, "shear_sound_speed_of_a_polycrystal_in_km/s": 1.32, "Debye_mean_of_the_sound_speeds_in_km/s": 1.47, "highest_sound_speed_in_any_direction_in_km/s": 3.22, "lowest_sound_speed_in_any_direction_in_km/s": 0.98, "acoustic_impedance_of_a_polycrystal_in_MRayl": 27.0, "Debye_temperature_from_the_elastic_constants_in_K": 161, "least_lattice_thermal_conductivity_at_300_K_by_Cahill's_model_in_W/(m_K)": 0.41, "lattice_thermal_conductivity_at_300_K_by_Slack's_formula_in_W/(m_K)": null}, "notes_on_the_results": {"notes": ["Sound, from the elastic constants by VASP's vdW-DF2: in a polycrystal 3.05 km/s lengthwise and 1.32 in shear, from a bulk modulus of 61.8 GPa, a shear modulus of 15.4 GPa and a density of 8.87 g/cm³. Its acoustic impedance is 27.0 MRayl.", "The three waves' speeds in km/s are 2.88, 1.60 and 1.60 along a. Over all directions they range from 0.98 to 3.22.", "Debye temperature: 161 K, from a mean speed of 1.47 km/s, which is over the single crystal's directions and weights the slowest waves most.", "Cahill's model gives 0.41 W/(m K) at 300 K for the conductivity that its lattice would have as a glass, which is roughly the least that it could have.", "In vdW-DF2 it is a metal, whose electrons carry and scatter heat, so Slack's estimate is left out."]}, "run_times": {"this_calculation": ["The learned potential PET-OMat, finite-difference Hessian to precondition DFT's relaxation, 2 runs (1 atom): 1 s each on 4 vCPUs (AMD EPYC).", "VASP, vdW-DF2 relaxation in a fixed cell for the elastic constants, 2 runs (1 atom, 27×27×27 k-mesh, 1 step): 79 s to 1.8 min each on 16 vCPUs (AMD EPYC).", "Together these used 49 vCPU-minutes."]}}